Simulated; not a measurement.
{"formula": "Cu2MgF6", "space_group": "Pnnm", "property": "relaxed structure and formation energy", "method": {"name": "r²SCAN", "program": "dft", "known_error": "On oxides and halides in our tests, it missed measured formation enthalpies by 0.07 eV per atom and volumes by 1% on average. Its competing phases and elements may have used any of our builds. Put on one zero, their energies agreed within 0.13 meV per atom in nine of ten, but about one magnetic run in fifty ended in another state."}, "notes": ["The hull is built from a list of measured and predicted phases of these elements, in the same method. Most of those were relaxed by a learned potential and then loosely by DFT, which in a few left the potential's cell as it was.", "In our tests the cohesive energies of 22 transition metals missed by 0.4 eV per atom on average, and a compound carries its elements' errors in proportion.", "A label such as F1 counts that element's sites, in the structure's order.", "The formation energy is relative to fcc Cu, hcp Mg and F₂ molecules.", "Our list of phases has no other structure of this formula, so none was compared.", "r²SCAN can choose the wrong magnetic order, or give one to a crystal that really has none."], "caution": "Some of these results are doubtful; see the notes after them.", "values": {"formation_energy_eV_per_atom": -2.449, "energy_above_hull_meV_per_atom": 51, "cohesive_energy_eV_per_atom": 4.09, "band_gap_eV": 1.43, "gap_is_direct": true, "least_direct_gap_eV": 1.43, "density_g_per_cm3": 4.13, "volume_Å3_per_atom": 11.84, "magnetic_order": "antiferromagnetic", "kind_of_order_is_decided_in_this_method": true, "net_moment_μB_per_formula_unit": 0.0, "dimensions_of_bonding": 3, "is_polar": false, "nearest_neighbours_Å": {"Cu–F": 1.88, "Mg–F": 1.97}, "neighbours": {"Cu": "6 F (2 at 1.88, 2 at 1.97 and 2 at 2.31 Å) [CuF₆ octahedron, uneven bonds, angles 76 to 99°]", "Mg": "6 F (4 at 1.97 and 2 at 2.04 Å) [MgF₆ octahedron, angles 83 to 97°]", "F1": "2 Cu at 1.97 Å and 1 Mg at 2.04 Å", "F2": "2 Cu at 1.88 and 2.31 Å and 1 Mg at 1.97 Å"}, "shortest_distances_of_other_pairs_Å": {"Cu–Cu": 3.03, "Cu–Mg": 3.17}, "lowest_mixture_of_other_formulas": [{"formula": "CuF2", "space_group": "P2_1/c", "share_of_atoms": 0.667, "formation_energy_eV_per_atom": -1.833, "structure_is_from": "the Materials Project"}, {"formula": "MgF2", "space_group": "P4_2/mnm", "share_of_atoms": 0.333, "formation_energy_eV_per_atom": -3.835, "structure_is_from": "the Materials Project"}], "energy_above_that_mixture_meV_per_atom": 51}, "structure": {"cell": {"a": 4.578, "b": 5.567, "c": 8.366}, "sites": [["Cu", "4e", 0, 0, 0.181], ["Mg", "2c", 0, 0.5, 0], ["F", "4g", 0.1855, 0.1673, 0], ["F", "8h", 0.2487, 0.1403, 0.3335]], "relaxed_in": "r²SCAN", "before_relaxation": {"source": "a calculated one from the Alexandria database", "space_group": "Pnnm", "cell": {"a": 4.66, "b": 5.641, "c": 8.47}, "sites": [["Cu", "4e", 0, 0, 0.1814], ["Mg", "2c", 0, 0.5, 0], ["F", "4g", 0.186, 0.1692, 0], ["F", "8h", 0.2498, 0.1417, 0.3331]]}}, "notes_on_the_results": {"notes": ["DFT reaches this structure both by itself and after a learned potential has taken the relaxation's first steps. No distortion of lower symmetry was looked for, except any that an order of spins or orbitals brings, so the crystal may be unstable against one.", "Through its 6 F, Cu shares edges with 1 Cu and 2 Mg, and corners with 4 Cu (Cu–F–Cu 129°) and 2 Mg. Through its 6 F, Mg shares edges with 4 Cu, and corners with 4 Cu.", "The band gap is direct, at the zone-boundary point k = (0, 0, 0.5). The valence bands are as high at Γ, to within 0.01 eV. The conduction bands are as low at the zone-boundary point k = (0.5, 0.5, 0.5), to within 0.01 eV. Here k is in the reciprocal axes of the conventional cell.", "Without a U, the gap in r²SCAN of a compound with moments on an open d shell can be several times too narrow."]}, "run_times": {"relaxation_and_ground_state": ["The learned potential PET-MAD, first guess at the structure, which DFT may not use (18 atoms): 15 s on 4 vCPUs (AMD EPYC).", "r²SCAN single point, 13 runs: from 8 s (18 atoms, 48 k-points, light settings) to 41 s (36 atoms, 24 k-points, spin-polarised, light settings) on 4 vCPUs (AMD EPYC), summing to 4.0 min.", "r²SCAN single point, 10 runs (spin-polarised): from 6 s (36 atoms, 24 k-points, light settings) to 37 s (18 atoms, 180 k-points) on 16 vCPUs (AMD EPYC), summing to 2.2 min.", "r²SCAN relaxation, 4 runs (18 atoms, spin-polarised): from 9 s (48 k-points, 2 steps) to 35 s (180 k-points, 10 steps) on 16 vCPUs (AMD EPYC), summing to 84 s.", "r²SCAN single point with band energies, 2 runs (18 atoms, 180 k-points, spin-polarised): 25 s (bands at 33 k-points) and 31 s (bands at 71 k-points) on 16 vCPUs (AMD EPYC).", "Together these used 90 vCPU-minutes."]}}